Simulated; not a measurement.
{"material": "amorphous Ti₀.₉Er₀.₁O₁.₉₅ on Si", "family": "amorphous insulators on silicon, germanium and other cubic channels", "design": {"channel": "Si", "host": "Ti", "guest": "Er", "share": 0.1, "nitrogen": 0}, "what": "one cell of amorphous Ti₀.₉Er₀.₁O₁.₉₅", "formula": "Er4Ti32O70", "method": "Quenched from the melt with the learned potential PET-MAD, which also gave the vibrations, and relaxed with its cell in r²SCAN (our DFT code). The gap with vibrations is from one snapshot, so its difference from the gap at rest is noisy. A gap is at Γ. It passes over one filled level for every 20 anions, and up to as many empty ones that are spread over fewer than ten atoms. The number of empty levels that are passed over is 2 in r²SCAN, 2 in HSE06, and in dielectric-dependent PBE0 2 at rest and 1 in the snapshot. So those four gaps may not all end on the same level. With 1 empty level passed over in each, and the same filled ones, the gaps would be 3.44, 4.64, 5.07 and 4.67 eV. Our DFT code is version 0.2.0, and VASP is version 6.6.1, in our patched build r10. PET-MAD gives forces in two ways, as the gradient of its energy and by a quicker direct prediction, which needn't agree with it. This cell was quenched with the gradient, and the glasses in the method's own check against measurements with the direct forces. The optical permittivity is from r²SCAN in VASP.", "check_against_measurements": {"summary": "This method failed its check, against internal photoemission from one group on 12 channels and photoemission from seven groups on silicon. Between channels, a change in the insulator's conduction edge over the channel's valence edge was 0.68 eV off (root mean square), where 0.5 was allowed and predicting no change gives 0.70. A change of insulator was 0.69 eV off for electrons, against 0.64, and 0.87 for holes, against 0.92. Without silica, both were about twice as far off as predicting no change. Against internal photoemission, the conduction edges of insulators other than silica lay 0.5 eV too low on silicon, on average, and 0.5 eV too high on germanium. Barriers for holes were 0.7 eV too high on average, and Al₂O₃'s and HfO₂'s on silicon 0.9 to 2.3 eV too high. Nine of the alloy channels weren't compared, SiGe among them. The channel's gap, which the barrier for electrons subtracts, is unchecked, as are the density, the permittivity and the bonds.", "properties": {}}, "known_limit": "Where our DFT code holds a lanthanide's 4f shell in the core, it uses pslibrary's PAW files with an added f projector. That projector was set by agreement with VASP, so a repeat in VASP isn't wholly independent.", "caveats": ["The learned potential treated Er as Y. DFT has Er with its 4f shell in the core, so the edges leave out any 4f levels.", "By our own rule, a cell is partly crystallised if its cations' strongest Bragg peak is over half a perfect crystal's. Glassy ones have 0.15 to 0.4 of it, and some lie between.", "The hybrid's gaps of these glasses can miss those of real films by about 2 eV either way. Silica's is 9.9 eV against a measured 8.9 (Afanas'ev and Stesmans, 2000)."], "quench_ps": 15.0, "partly_crystallised": false, "density_g_cm3": 3.97, "optical_permittivity_zz": 4.654, "gap_ev": {"r2scan": 3.476, "hse06": 4.671, "dielectric_dependent_pbe0": 5.1, "dielectric_dependent_pbe0_with_vibrations": 4.669}, "cations": {"Er": {"anions_around": 7.0, "median_bond_angstrom": 2.288}, "Ti": {"anions_around": 5.219, "median_bond_angstrom": 1.913}}, "largest_force_left_ev_angstrom": 0.043, "structure_from_learned_potential": {"lattice_angstrom": [[11.203, 0.0, 0.0], [0.0, 11.203, 0.0], [0.0, 0.0, 11.203]], "sites_fractional": [["O", 0.6862, 0.4467, 0.7842], ["Er", 0.4372, 0.6383, 0.3153], ["Ti", 0.5477, 0.2665, 0.432], ["Ti", 0.0573, 0.4994, 0.4282], ["Ti", 0.9714, 0.4436, 0.1103], ["Ti", 0.1402, 0.1873, 0.0958], ["O", 0.4981, 0.2048, 0.0875], ["O", 0.0415, 0.5188, 0.2611], ["O", 0.2483, 0.0321, 0.0847], ["O", 0.701, 0.0993, 0.2073], ["O", 0.9105, 0.1428, 0.3977], ["O", 0.569, 0.1847, 0.5943], ["O", 0.9375, 0.3998, 0.4544], ["Ti", 0.1533, 0.6874, 0.9586], ["O", 0.3033, 0.9412, 0.5212], ["Ti", 0.4228, 0.3273, 0.1484], ["Er", 0.757, 0.9339, 0.856], ["Ti", 0.1718, 0.4121, 0.7714], ["Er", 0.9279, 0.2019, 0.8682], ["Ti", 0.3046, 0.4199, 0.5285], ["O", 0.49, 0.8021, 0.9522], ["O", 0.5955, 0.5756, 0.9423], ["O", 0.2195, 0.6555, 0.3522], ["O", 0.8671, 0.5146, 0.01], ["O", 0.8782, 0.3527, 0.2144], ["Ti", 0.2363, 0.8136, 0.4135], ["Ti", 0.7202, 0.8009, 0.536], ["O", 0.327, 0.1053, 0.3005], ["O", 0.9348, 0.932, 0.2812], ["Ti", 0.4046, 0.7321, 0.652], ["O", 0.1958, 0.8457, 0.9134], ["O", 0.6564, 0.9384, 0.4588], ["O", 0.0494, 0.9616, 0.5224], ["O", 0.1533, 0.1553, 0.4664], ["O", 0.7713, 0.7103, 0.8419], ["Ti", 0.5776, 0.5598, 0.5415], ["O", 0.1352, 0.5763, 0.8015], ["Ti", 0.8352, 0.804, 0.272], ["Ti", 0.3164, 0.9726, 0.2208], ["O", 0.1969, 0.3991, 0.3919], ["O", 0.7901, 0.1003, 0.968], ["O", 0.3898, 0.8625, 0.7397], ["O", 0.5885, 0.9992, 0.9856], ["Ti", 0.6136, 0.001, 0.3018], ["Ti", 0.2087, 0.0511, 0.5891], ["O", 0.3182, 0.6319, 0.9352], ["O", 0.1133, 0.5333, 0.0497], ["O", 0.0452, 0.3292, 0.7652], ["O", 0.8144, 0.8746, 0.6436], ["Ti", 0.5877, 0.8442, 0.0873], ["O", 0.0913, 0.1532, 0.2449], ["O", 0.1708, 0.9234, 0.3129], ["O", 0.9901, 0.7303, 0.9546], ["O", 0.4898, 0.3557, 0.291], ["O", 0.8218, 0.7527, 0.4252], ["O", 0.3447, 0.5431, 0.1691], ["O", 0.6091, 0.6003, 0.3967], ["Ti", 0.6014, 0.4004, 0.9294], ["O", 0.372, 0.8261, 0.332], ["Ti", 0.8563, 0.2921, 0.3593], ["Ti", 0.3678, 0.2298, 0.7895], ["O", 0.5184, 0.6996, 0.1455], ["O", 0.5232, 0.1081, 0.3906], ["O", 0.5276, 0.2814, 0.8215], ["Ti", 0.2368, 0.2345, 0.3503], ["O", 0.0275, 0.3013, 0.0413], ["O", 0.6811, 0.853, 0.2426], ["O", 0.7802, 0.2291, 0.7302], ["O", 0.143, 0.0074, 0.7342], ["O", 0.696, 0.3096, 0.013], ["O", 0.4607, 0.4293, 0.0181], ["Ti", 0.1853, 0.5937, 0.1915], ["Ti", 0.6608, 0.6099, 0.7857], ["Ti", 0.6471, 0.2913, 0.6901], ["O", 0.5905, 0.9687, 0.7528], ["O", 0.021, 0.6354, 0.5115], ["O", 0.4995, 0.6152, 0.7185], ["O", 0.3239, 0.3646, 0.6859], ["O", 0.2558, 0.2939, 0.8802], ["O", 0.3637, 0.2796, 0.4628], ["O", 0.3583, 0.0652, 0.8746], ["O", 0.9212, 0.0155, 0.7883], ["O", 0.1881, 0.734, 0.1174], ["O", 0.4901, 0.9563, 0.192], ["Ti", 0.4747, 0.9413, 0.8643], ["Ti", 0.1108, 0.6516, 0.6461], ["Er", 0.4963, 0.001, 0.572], ["Ti", 0.1999, 0.0004, 0.9011], ["O", 0.0816, 0.0999, 0.958], ["O", 0.4037, 0.5481, 0.5039], ["O", 0.157, 0.4787, 0.5966], ["O", 0.2591, 0.2862, 0.1682], ["O", 0.0326, 0.7779, 0.7124], ["O", 0.7, 0.2819, 0.3887], ["Ti", 0.9791, 0.9215, 0.6705], ["Ti", 0.6603, 0.1436, 0.0566], ["O", 0.5185, 0.7808, 0.5512], ["O", 0.7377, 0.8208, 0.0252], ["Ti", 0.8502, 0.6809, 0.0013], ["O", 0.7022, 0.6456, 0.62], ["Ti", 0.4433, 0.6064, 0.023], ["Ti", 0.024, 0.0364, 0.3649], ["O", 0.3363, 0.1293, 0.656], ["O", 0.8744, 0.6917, 0.1686], ["O", 0.2459, 0.7231, 0.584], ["O", 0.5979, 0.3997, 0.5575]]}, "structure_after_r2scan": {"lattice_angstrom": [[11.314, -0.081, -0.202], [-0.081, 10.9, 0.04], [-0.202, 0.04, 11.267]], "sites_fractional": [["O", 0.6878, 0.4494, 0.7892], ["Er", 0.4377, 0.6242, 0.3107], ["Ti", 0.5506, 0.2759, 0.4328], ["Ti", 0.0616, 0.501, 0.4195], ["Ti", 0.9675, 0.4402, 0.1076], ["Ti", 0.1403, 0.1824, 0.0978], ["O", 0.5041, 0.2148, 0.0975], ["O", 0.0443, 0.5136, 0.2513], ["O", 0.2477, 0.0292, 0.0852], ["O", 0.7021, 0.1028, 0.2121], ["O", 0.9116, 0.1408, 0.3979], ["O", 0.5729, 0.1851, 0.5926], ["O", 0.9389, 0.4026, 0.4443], ["Ti", 0.1519, 0.6831, 0.9537], ["O", 0.3047, 0.9357, 0.5207], ["Ti", 0.4228, 0.339, 0.149], ["Er", 0.7545, 0.9394, 0.8596], ["Ti", 0.1681, 0.4064, 0.7639], ["Er", 0.9296, 0.1997, 0.873], ["Ti", 0.3024, 0.4196, 0.5271], ["O", 0.492, 0.7972, 0.953], ["O", 0.6006, 0.5815, 0.9446], ["O", 0.2224, 0.6387, 0.3491], ["O", 0.8668, 0.5159, 0.0035], ["O", 0.8733, 0.3479, 0.2074], ["Ti", 0.2408, 0.8003, 0.4122], ["Ti", 0.7215, 0.8038, 0.5325], ["O", 0.3269, 0.093, 0.3046], ["O", 0.9364, 0.9315, 0.2761], ["Ti", 0.4016, 0.7296, 0.657], ["O", 0.1961, 0.8446, 0.9091], ["O", 0.6463, 0.9387, 0.4597], ["O", 0.0461, 0.9617, 0.526], ["O", 0.159, 0.1491, 0.4642], ["O", 0.7727, 0.7234, 0.8462], ["Ti", 0.5745, 0.5692, 0.5467], ["O", 0.1302, 0.572, 0.7966], ["Ti", 0.8328, 0.8037, 0.2711], ["Ti", 0.3142, 0.9605, 0.2208], ["O", 0.1946, 0.3919, 0.3898], ["O", 0.7893, 0.1048, 0.9722], ["O", 0.3844, 0.8622, 0.7441], ["O", 0.5875, 0.0018, 0.9895], ["Ti", 0.6084, 0.0043, 0.3028], ["Ti", 0.21, 0.0435, 0.5887], ["O", 0.3149, 0.6308, 0.9295], ["O", 0.1122, 0.5296, 0.0431], ["O", 0.0421, 0.3196, 0.7605], ["O", 0.8129, 0.8844, 0.641], ["Ti", 0.5902, 0.8453, 0.0906], ["O", 0.0934, 0.149, 0.246], ["O", 0.1706, 0.9106, 0.3146], ["O", 0.9922, 0.7349, 0.9623], ["O", 0.4884, 0.3777, 0.2938], ["O", 0.8236, 0.7587, 0.426], ["O", 0.3449, 0.5325, 0.1617], ["O", 0.6057, 0.6205, 0.4057], ["Ti", 0.6003, 0.4027, 0.9308], ["O", 0.3736, 0.8143, 0.3317], ["Ti", 0.8536, 0.2906, 0.3538], ["Ti", 0.3688, 0.2294, 0.7883], ["O", 0.5162, 0.6971, 0.1484], ["O", 0.524, 0.115, 0.3887], ["O", 0.529, 0.2795, 0.8205], ["Ti", 0.242, 0.2295, 0.3484], ["O", 0.025, 0.2971, 0.0409], ["O", 0.6787, 0.854, 0.2461], ["O", 0.779, 0.227, 0.7396], ["O", 0.1417, 0.0128, 0.735], ["O", 0.6979, 0.3168, 0.0177], ["O", 0.4594, 0.4326, 0.0098], ["Ti", 0.1894, 0.5854, 0.1837], ["Ti", 0.6631, 0.6154, 0.7903], ["Ti", 0.6486, 0.2921, 0.6939], ["O", 0.5877, 0.9716, 0.7555], ["O", 0.0261, 0.6424, 0.4976], ["O", 0.502, 0.6132, 0.7228], ["O", 0.3225, 0.3645, 0.6829], ["O", 0.2553, 0.2928, 0.8738], ["O", 0.3682, 0.2814, 0.461], ["O", 0.3599, 0.0669, 0.8775], ["O", 0.9208, 0.0131, 0.7984], ["O", 0.1995, 0.7314, 0.114], ["O", 0.4872, 0.9546, 0.1924], ["Ti", 0.4747, 0.9417, 0.8642], ["Ti", 0.1056, 0.6512, 0.6409], ["Er", 0.4946, 0.0014, 0.5711], ["Ti", 0.2008, 0.0033, 0.9005], ["O", 0.0821, 0.0983, 0.9583], ["O", 0.4033, 0.5507, 0.5044], ["O", 0.153, 0.4758, 0.5903], ["O", 0.2633, 0.2819, 0.1705], ["O", 0.0284, 0.7766, 0.7101], ["O", 0.7002, 0.2914, 0.3881], ["Ti", 0.9761, 0.9262, 0.6747], ["Ti", 0.663, 0.1482, 0.0608], ["O", 0.5121, 0.785, 0.5623], ["O", 0.7392, 0.8273, 0.032], ["Ti", 0.8523, 0.6859, 0.0052], ["O", 0.7012, 0.6533, 0.627], ["Ti", 0.4454, 0.6129, 0.0153], ["Ti", 0.0253, 0.035, 0.368], ["O", 0.341, 0.1252, 0.6555], ["O", 0.8715, 0.6852, 0.1728], ["O", 0.2431, 0.7183, 0.5857], ["O", 0.6003, 0.4053, 0.5595]]}, "run_times": ["r²SCAN and HSE06 on the channel's crystal in our DFT code (8 atoms): 26 s on 16 vCPUs (Intel Xeon).", "melt and quench of the insulator on the channel with PET-MAD, 10 runs (219 atoms): 946 to 1,199 s each on 16 vCPUs (AMD EPYC).", "r²SCAN relaxation of the stack in our DFT code, 10 runs (219 atoms): 177 to 319 s each on 16 vCPUs (AMD EPYC, Intel Xeon).", "melt, quench and vibrations of the glass with PET-MAD, on its energy's gradient, 6 runs (106 atoms): 4,370 to 4,742 s each on 4 vCPUs (AMD EPYC).", "r²SCAN relaxation of the glass in our DFT code, 6 runs (106 atoms): 229 to 633 s each on 16 vCPUs (AMD EPYC, Intel Xeon).", "levels of the glass in our DFT code, once with HSE06 and twice with dielectric-dependent PBE0, 6 runs (106 atoms): 311 to 690 s each on 16 vCPUs (AMD EPYC, Intel Xeon)."]}